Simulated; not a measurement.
{"formula": "Sr2Ti3O8", "space_group": "C2/m", "property": "effective masses", "method": {"name": "r²SCAN without spin–orbit coupling or phonons, as the bare bands' conductivity masses, averaged over each edge's carriers at 300 K", "program": "The DFT code and BoltzTraP2 26.3.1", "known_error": "In our tests against HSE06 with spin–orbit coupling, r²SCAN's mean masses were 8% off for the electrons of 12 semiconductors and 13% off for the holes of nine, which were mostly too light."}, "notes": ["A carrier's mass is the harmonic mean over directions.", "The distance to the next band is the least at one k-point, among the states within 0.1 eV of the edge.", "Coordinates of k are in the reciprocal axes of the conventional cell.", "The remaining notes are on the crystal's structure and ground state.", "In a wide-gap oxide of Ti, V, Nb, Ta, Mo or W, the gap in r²SCAN is typically 0 to 15% below the measured edge of absorption, by our tests."], "structure": {"cell": {"a": 11.724, "b": 6.137, "c": 5.12, "beta": 110.07}, "sites": [["Sr", "4i", 0.2758, 0, 0.832], ["Ti", "2a", 0, 0, 0], ["Ti", "4h", 0, 0.2652, 0.5], ["O", "4i", 0.0947, 0, 0.3994], ["O", "4i", 0.3988, 0, 0.5316], ["O", "8j", 0.0961, 0.2176, 0.8861]], "relaxed_in": "r²SCAN", "starting_structure": "a calculated one, made by putting other elements into a structure from the Materials Project or the Crystallography Open Database and relaxing it with the learned potential PET-OMat"}, "values": {"electron_mass_mₑ": 2.7, "electron_masses_by_direction_mₑ": {"along b": 1.2, "at 6° from c": 4.0, "at 6° from the normal to the bc plane": 16}, "electron_density_of_states_mass_mₑ": 4.8, "effective_density_of_conduction_states_at_300_K_per_cm3": 2.7e+20, "conduction_bottom_at": "Γ", "distance_to_the_next_conduction_band_eV": 0.05, "hole_mass_mₑ": 2.7, "hole_masses_by_direction_mₑ": {"along b": 1.5, "at 6° from c": 2.7, "at 6° from the normal to the bc plane": 17}, "hole_density_of_states_mass_mₑ": 5.9, "effective_density_of_valence_states_at_300_K_per_cm3": 3.6e+20, "valence_top_at": "zone-boundary point k = (0.5, 0.5, −0.5)", "distance_to_the_next_valence_band_eV": 0.11}, "ground_state": {"method": "r²SCAN", "program": "dft", "energy_above_hull_meV_per_atom": 46, "magnetic_order": "none"}, "run_times": {"this_property": ["r²SCAN single point with band energies, 5 runs (13 atoms, 60 k-points): from 6 s (bands at 95 k-points) to 12 s (bands at 320 k-points) on 16 vCPUs (AMD EPYC), summing to 45 s.", "BoltzTraP2, band interpolation and Boltzmann transport (13 atoms, 6 bands, 613 irreducible k-points): 8 s on 4 vCPUs (AMD EPYC).", "Together these used 13 vCPU-minutes."]}}